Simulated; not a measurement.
{"property": "XPS core-level shifts at a defect", "host": "hexagonal La₂O₃", "formula": "La2O3", "space_group": "P-3m1", "defect": "Y on a site of La", "symbol": "Y_La(0)", "charge": 0, "series": ["Core-level shifts of the host's atoms around a guest on a site of La in hexagonal La₂O₃"], "method": "Every value is calculated by DFT, and not measured, in the plane-wave PAW program VASP 6.6.1. The cell has 120 sites, on a lattice from r²SCAN in our DFT code, with one mean-value k-point, a cutoff of 410 eV and the PAW files La, O and Y_sv. The start is the lowest state of this charge in an earlier search of many sites, shapes and spins, in r²SCAN and HSE06. Its relaxation is in the meta-GGA r²SCAN, as a closed shell. That state's bonds, charges and core levels are used to choose at most three atoms, within 5.5 Å of the defect. On that structure, r²SCAN, the screened hybrid HSE06 and the GGA PBEsol give each one's binding energy as the difference of two total energies (ΔSCF), without and with a whole core hole. Its electron leaves the cell, the valence electrons relax, and the atoms and the other core electrons are held. The hole has no spin, and there is no spin–orbit coupling. Such an energy holds a constant of the PAW file, so only its shift is given, from a reference in the same supercell. Our own code aligns each cell with the perfect one by its far atoms' core levels, and takes out the potential of a charged defect's images, as Kumagai and Oba's point charges (Phys. Rev. B 89, 195205) in the crystal's calculated static permittivity. Bader charges are from critic2, with the smooth valence density summed in the whole density's basins, so they can differ from all-electron ones. The warm-ups start from neutral atoms' density, which in a charged cell draws a harmless warning from VASP's mixer (BRMIX).", "definitions": "A positive shift is to a higher binding energy. It's that between two peaks of one sample, with one Fermi level, in the limit of few defects. A defect that moves the Fermi level also moves all the peaks together, which isn't counted. A charged defect's own potential is counted, with no screening by free carriers or by a nearby defect of the other sign. The initial-state part is from the Kohn–Sham core level in the ground state, and the screening part is the rest, which is negative where the electrons screen the hole better than at the reference. The final state is the one that an SCF with a closed shell reached, and there are no satellites, widths or intensities. Few atoms lie beside a dilute defect, so a shift doesn't show that its peak could be seen. A small v is a vacancy.", "lab_check": "This method missed its lab check, whose mark was a mean miss of 25%. On 36 shifts of a host's atom with one or two known bonds changed, r²SCAN's mean miss was 0.63 eV, or 56% of the measured shifts' mean size (59% in HSE06 and 52% in PBEsol). Of the 34 that were measured at 0.3 eV or more, it gave 33 the right sign and 1 almost no shift, but it gave the smaller shift of Si–H in silicon the wrong sign. All are lines of O, C, Si, Ge or As, so no metal's line was checked, and none was measured at a lone defect in a bulk crystal. They are of the same bond at a surface, at an interface or in a film, where its strain, screening and charge differ. Our shift was too large in 13 of the 14 where our defect was charged (mostly O–H), and too small in 15 of the 22 where it was neutral. On 6 shifts between two forms of a guest, mostly in heavily doped or implanted samples, r²SCAN's mean miss was 2.55 eV (89%), with every sign right. Most of that miss is from two shifts in SiO₂ between forms of opposite charge, which it made about 2.5 times too large.", "known_error": "In our tests in r²SCAN, a cell about twice as large moved 35 shifts at 16 charged defects by a mean 0.02 eV (1.5% of their mean size) and at most 0.08, and 12 shifts at 6 neutral ones by a mean 0.04 eV (6%) and at most 0.15, at a deep defect in silicon. A cutoff of 600 eV with harder PAW files for the light elements moved 20 shifts by a mean 0.01 eV (0.7%). Like atoms' core levels in the perfect cells differ by up to 0.04 eV, and mostly by under 0.01, so a shift of under 0.1 eV means little. Searching 61 defects again, with three times the random moves, found a lower state at 7 of their 183 stable charges (4%).", "notes": ["Y's own line isn't given, as this defect is the reference for Y's other forms in this crystal."], "lines": [{"line": "O 1s", "atom": "O5", "which": "the O whose bonds the defect changes most, or one of several such, which is on or near a site of its own, 2.3 Å from the nearest part of the defect", "neighbours_in_r²SCAN": "1 Y at 2.32 Å and 3 La at 2.35 Å", "Bader_charge_in_r²SCAN_e": -1.38, "against": "the line of O on the same kind of site in the perfect crystal", "shift_eV": {"r²SCAN": 0.0, "HSE06": -0.01, "PBEsol": 0.0}, "shift_from_the_mean_line_of_all_its_sites_eV": {"r²SCAN": 0.13, "HSE06": 0.13, "PBEsol": 0.13}, "agreement_between_methods": "The three methods agree that it's within 0.1 eV of zero. They span 0.01 eV.", "parts_in_r²SCAN_eV": {"initial_state": -0.07, "screening": 0.07}, "alignment_and_images_included_in_r²SCAN_eV": -0.11, "reference_sites_in_r²SCAN": [{"share": 0.33, "neighbours": "6 La at 2.73 Å", "Bader_charge_e": -1.44, "shift_from_the_mean_eV": -0.26}, {"is_this_atom's": true, "share": 0.67, "neighbours": "4 La at 2.37 to 2.45 Å", "Bader_charge_e": -1.36, "shift_from_the_mean_eV": 0.13}]}], "structure_in_r²SCAN": {"shape": "One Y lies on a 7-fold site of La, with 7 O at 2.25 to 2.69 Å.", "largest_force_eV_per_Å": 0.04, "triplet_above_the_closed_shell_at_this_structure_and_k_point_eV": 4.34, "nearest_and_most_shifted_atoms": {"columns": "atom, x, y and z (Å from the defect's middle), Bader charge (e), and initial-state shift (eV; La 3d and O 1s) from its own site in the perfect crystal, or for one of the defect's own atoms from its reference", "rows": ["Y1 0.000 0.000 0.000 +2.19 –", "O2 -0.004 -2.174 -0.570 -1.39 -0.05", "O3 1.881 1.096 -0.565 -1.39 -0.05", "O4 -1.885 1.094 -0.563 -1.39 -0.05", "O5 -0.001 0.004 -2.322 -1.38 -0.07", "O6 1.853 -1.068 1.573 -1.45 -0.03", "O7 -1.869 -1.075 1.580 -1.45 -0.04", "O8 -0.002 2.172 1.586 -1.45 -0.03", "La9 -1.948 1.128 -3.017 +2.08 -0.06", "La10 1.945 1.129 -3.019 +2.08 -0.06", "La11 -0.003 -2.244 -3.023 +2.08 -0.05", "La12 -0.004 -2.226 3.076 +2.09 -0.11", "La13 1.929 1.122 3.074 +2.09 -0.09", "La14 -1.935 1.121 3.075 +2.09 -0.09", "O15 -0.003 0.004 3.827 -1.36 -0.07", "La16 1.936 -3.377 0.084 +2.08 +0.02"]}, "primitive_cell_Å": ["3.9352 0.0000 0.0000", "-1.9676 3.4080 0.0000", "0.0000 0.0000 6.1270"], "supercell_matrix": [[2, 4, 0], [2, -2, 0], [-1, -2, -2]], "nearest_image_Å": 13.6}, "run_times": ["r²SCAN relaxation in VASP, with core levels and a triplet's single point (120 atoms): 2,207 s on 16 vCPUs (AMD EPYC).", "r²SCAN relaxation of the perfect cell in VASP, with core levels (120 atoms): 1,021 s on 16 vCPUs (AMD EPYC).", "r²SCAN single point in VASP, and its Bader charges in critic2, 2 runs (120 atoms): 481 to 1,369 s each on 16 vCPUs (AMD EPYC).", "r²SCAN single points without a core hole and with each, in VASP, from a semilocal warm-up, 2 runs (120 atoms): 2,306 to 3,251 s each on 16 vCPUs (AMD EPYC).", "HSE06 single point without a core hole, in VASP, from a semilocal warm-up, 2 runs (120 atoms): 1,509 to 1,659 s each on 16 vCPUs (AMD EPYC, Intel Xeon).", "HSE06 single point with a core hole, in VASP, from a semilocal warm-up, 3 runs (120 atoms): 1,027 to 1,683 s each on 16 vCPUs (AMD EPYC, Intel Xeon).", "PBEsol single points without a core hole and with each, in VASP, from a semilocal warm-up, 2 runs (120 atoms): 382 to 1,007 s each on 16 vCPUs (AMD EPYC).", "PBEsol single point without a core hole, in VASP, from a semilocal warm-up (120 atoms): 292 s on 16 vCPUs (AMD EPYC)."]}